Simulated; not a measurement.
{"fragment": "Cl", "formula": "Cl", "covered_by": "N*, 9 in the cell, or 7.3 a nm²", "face": "tetragonal MoSi₂(112)", "about": "Part of a network of reactions for the thermal atomic layer deposition of MoSi2 on itself. The slab was cut from the crystal at rev-vdW-DF2's lattice (a = 3.215, c = 7.867 Å), and is 8.3 Å thick, with its lowest 57% of atoms held and Si outermost. In rev-vdW-DF2 it had the lowest surface energy of 19 endings of 9 low-index faces that aren't polar, each in its smallest cell, at chemical potentials midway between those of the film's equilibria with its two neighbouring solids. In rev-vdW-DF2's tests of this slab with Cl, CO and an adatom, a finer k-mesh than the energies' moved an energy of adsorption by up to 0.02 eV (1.8%), a wider cell (where the site was the same) by 0.03 eV (2.3%), and more held layers by 0.09 eV (7.4%), where the percentages are of those energies' mean size. Its outer atoms shift off their symmetric places, in patterns that lie within 0.02 eV a cell of one another. The film is taken to be this form of the crystal, though it may grow in another, or be amorphous.", "method": "Plane-wave PAW DFT in our DFT code. rev-vdW-DF2 made the structures and vibrations, from starts that learned potentials proposed, and r²SCAN+rVV10, optB88-vdW and RPBE are single points on those structures. optB88-vdW is close kin to rev-vdW-DF2, so their agreement shows little. RPBE has no dispersion, so it binds large fragments too weakly, to the slab and to each other. A star marks what is adsorbed. Energies are electronic, with no zero-point energy unless they say so. PET-MAD ran with D3 dispersion. The slab is Mo24Si60, with its lowest 48 atoms held, in a cell of 1.24 nm² by 25 Å, with a dipole correction. Its k-mesh is 2×2 shifted for structures and 3×3 for energies, which are extrapolated from a Gaussian smearing of 0.2 eV. Each energy had a search for lower electronic states. rev-vdW-DF2's also tested for a magnet, and the other methods have spin only where it found one. In a bond or a structure the slab's atoms are marked (s) and the layer's (l), and z is from the slab's highest atom under the layer alone. Atoms count as bonded within 1.22 times the sum of their covalent radii plus 0.1 Å, and hollows of different stacking aren't told apart. Wavenumbers are with the slab held still, so by the reduced mass the stretch of a bond to one of its atoms is too low, by up to about half where that atom is much the lighter. The layer is held still too, so the stretch of a heavy atom's bond to one of its light atoms can be several times too low. The layer's copies are spectators, and whatever the equation names is added to them. Every structure has that same count, which stay whole on the slab but are arranged anew, and its energy is taken against the layer alone, as its own search arranged it, which needn't be the lowest way. What is added can squeeze the spectators into the rest of a small cell, which can cost more than on a wide face at this coverage. Only a metal atom that is added, bare or in a complex, may bond to spectators, and not if one of its ligands is their like. Any other bond to one counts as another species, and so as another step. Whether such a layer would form, or last at a process's temperature, isn't tested here.", "the_layer_alone_in_rev-vdW-DF2": {"copies_by_their_bonds": {"N to 1 Mo and 2 Si": 7, "N to 3 Si": 2}, "it_rebuilds_the_face": "It moves atoms of the slab by up to about 1.4 Å."}, "known_errors": ["Against 9 binding energies of H, O and small molecules on Ru, Rh and Ir, derived from measurements, the mean absolute error was 0.33 eV (29% of the mean size) in rev-vdW-DF2, 0.49 (43%) in r²SCAN+rVV10, 0.33 (29%) in optB88-vdW and 0.29 (25%) in RPBE. In rev-vdW-DF2, all of them were too strong. RPBE's error is mostly that of NH₃ and two alkanes, which it binds too weakly or not at all. In rev-vdW-DF2, 7 differences between them of over 0.2 eV (0.61 on average) were 25% off, and 100% had the right sign. So rev-vdW-DF2 missed our pass mark (0.2 eV and 25%, with differences under 50% off and 85% right in sign). Trends between faces are barely tested. No measured case had a halogen, a precursor or a large ligand, or was on Mo or a compound.", "That check is of clean faces. Among spectators only two values were checked, water's binding among O on Ru and CO's barrier to burning among O on Rh (with 0.44 of a layer, against the measured 0.5), and the mean absolute error was 0.18 eV (20% of the mean size) in rev-vdW-DF2, 0.33 (37%) in r²SCAN+rVV10, 0.18 (21%) in optB88-vdW and 0.27 (30%) in RPBE. These are too few for a pass.", "A lower arrangement may exist. A fragment that is no step's reactant has seldom had such a start.", "Of 161 random states and tops on covered faces, a search twice as long from another seed found one lower by over 0.1 eV for 29 (18%), by 1.12 eV at most, and only a higher one for 25. It found one for 1 of the 2 that had none.", "In 14 random cases with no spin in the narrower cells, VASP's r²SCAN+rVV10 gave the saddles' heights over their two ends within 0.008 eV of this program's on average (1.0% of their mean size), and 0.04 eV at worst."], "search": "The learned potential PET-MAD relaxed 68 starts, and then 32 changes to the lowest. Some were set aside, as one of the slab's atoms left its site (2 starts). Another learned potential relaxed the lowest again. DFT relaxed 4 of the proposed structures.", "reaction": "Cl(g) → Cl*", "its_energy_eV": {"covered": {"rev-vdW-DF2": -3.77, "r²SCAN+rVV10": -3.88, "optB88-vdW": -3.77, "RPBE": -3.4, "range": "0.48 eV, 13% of their mean size (0.11 eV without RPBE)", "signs": "agree"}, "clean": {"rev-vdW-DF2": -3.78, "r²SCAN+rVV10": -3.88, "optB88-vdW": -3.77, "RPBE": -3.45}}, "rise_from_the_clean_face_eV": {"rev-vdW-DF2": 0.01, "r²SCAN+rVV10": 0.0, "optB88-vdW": -0.01, "RPBE": 0.05, "range": "0.06 eV, of values near zero (0.02 eV without RPBE)", "signs": "too near zero to tell"}, "in_rev-vdW-DF2": {"bonded": "Cl to 1 Si", "bonded_on_the_clean_face": "Cl to 1 Si", "bonds_to_the_slab_Å": {"Cl1–Si(s)": [2.07]}, "bader_charge_e": -0.73, "work_function_eV": {"the_layer_alone": 5.13, "with_it": 5.42}, "to_the_nearest_spectators_Å": ["Cl1–N(l) 3.12", "Cl1–N(l) 3.16", "Cl1–N(l) 3.47"], "structure_Å": "Cl1 0.00 0.00 2.22; Si(s) -0.64 -0.11 0.26; N(l) -2.34 0.50 0.23; N(l) -0.83 -1.81 -0.23; N(l) 2.65 0.43 0.01"}, "notes_on_the_results": {"doubts": ["Cl*, with the layer, moves an atom of the slab by about 1.51 Å, so it doesn't simply lie on the face as that was cut."]}, "run_times": ["a search for a fragment's layers with the learned potential PET-MAD (102 atoms): 1,936 s on 16 vCPUs (AMD EPYC).", "anneals by molecular dynamics, and relaxations with a learned potential, and not DFT (93 atoms): 38 s on one shared H100.", "relaxations with a learned potential, and not DFT, 2 runs (93 to 94 atoms): 1 s each on one shared H100.", "rev-vdW-DF2 relaxation of a slab in our DFT code, 9 runs (93 to 94 atoms): 58 to 601 s each on 16 vCPUs (AMD EPYC, Intel Xeon).", "rev-vdW-DF2 single point on a slab in our DFT code, with a search for lower electronic states, 4 runs (93 to 94 atoms): 15 to 267 s each on 16 vCPUs (AMD EPYC).", "a search for a fragment's poses with the learned potential PET-MAD (85 atoms): 50 s on 16 vCPUs (AMD EPYC).", "a search for a fragment's poses among spectators with the learned potential PET-MAD (94 atoms): 374 s on 16 vCPUs (Intel Xeon).", "r²SCAN+rVV10 single point on a slab in our DFT code, with a search for lower electronic states, 2 runs (93 to 94 atoms): 148 to 410 s each on 16 vCPUs (AMD EPYC, Intel Xeon).", "optB88-vdW single point on a slab in our DFT code, with a search for lower electronic states, 2 runs (93 to 94 atoms): 46 to 58 s each on 16 vCPUs (AMD EPYC).", "RPBE single point on a slab in our DFT code, with a search for lower electronic states, 2 runs (93 to 94 atoms): 28 to 56 s each on 16 vCPUs (AMD EPYC, Intel Xeon).", "rev-vdW-DF2 force constants of an adsorbate by finite differences in our DFT code (94 atoms): 228 s on 16 vCPUs (AMD EPYC)."]}